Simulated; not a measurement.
{"formula": "MgCdTe2", "space_group": "Pmc2_1", "property": "barrier to an atom's migration", "of": {"atom": "Te", "mechanism": "interstitial", "path": "the easiest"}, "method": {"name": "r²SCAN+rVV10 in a supercell, on paths from nudged elastic bands in the learned potential PET-MAD", "program": "The DFT code, with UPET 0.3.1 and ASE 3.30 for the paths", "known_error": "For insulators' own interstitials we have compared only four barriers with measurements, and plain r²SCAN was 0.2 to 0.4 eV too low for F in three fluorites, and 0.06 for Ag in AgBr."}, "notes": ["The barrier is the least energy, above the lowest form of one isolated interstitial, at which the hops that were found join into an endless path. The energy to make the interstitial, its binding to other defects, and zero-point motion are left out.", "The supercell has 48 atoms and repeats every 10.9 Å, with the crystal's lattice held. The supercell is neutral, but its interstitial may pass charge to the crystal's bands, and a real one may be charged.", "The potential's own figures, the hops' lengths, the neighbours at the saddle and the size corrections come from structures that the learned potential PET-MAD relaxed and DFT didn't. The potential was trained on r²SCAN.", "Each energy has its own size correction, for the strain between the defect and its periodic copies, which the potential finds in a cell of 288 atoms.", "For such a defect a potential can be much farther from DFT than for a simple ion in a salt.", "An element's sites are numbered in the order in which the structure lists them.", "The search follows a limited number of forms and hops, and can miss a lower path.", "Fixed settings of the search for hops, unless a run says otherwise: BFGS relaxes the defect's forms to 0.015 eV/Å or for 150 steps, whichever comes first. Each hop is first relaxed halfway along, in up to 5 of the roomiest ways past the atoms in between. Only hops that may bear on a barrier, and a few more, get a band, by one of those ways. Another way gets one only if its middle lies below that band's top, so a lower way can be missed. A band starts with 5 to 9 images between its ends, and has springs of 1 eV/Å² and the improved tangent. FIRE moves it to 0.3 eV/Å or for 25 steps, and then, with its top image climbing and looser limits for the others, to 0.04 eV/Å or for 80 steps. A band that passes a resting place is split there. A top image that hasn't settled is then moved on its own, by BFGS. A hop is given up if its ends relax to other places, if over 0.12 eV/Å is left on its top image, or if an atom jumps over 2.2 Å between images. In a larger cell BFGS relaxes each form and saddle to 0.01 eV/Å or for 110 steps, with a saddle kept from moving along its unstable mode, or along its band if none is found. It counts as lost there if its fastest atom's distance to one of its 4 nearest neighbours changes by over 0.3 Å. Any band still running 120 minutes into the search is stopped, and so is any relaxation at 180 minutes.", "Fixed settings of the denser bands in PET-MAD: up to 12 hops that still have no saddle, and may decide the easiest path or the barrier that was asked for, get such bands from two starts, and keep the lower. Those have 7 to 35 images between their ends, whatever number the run has set, and springs of 5 eV/Å². FIRE moves them whole for up to 250 steps, and only then do their top images climb, by BFGS. They are given up 220 minutes into the search, and in this potential the search's other two limits on time are 180 minutes longer than usual.", "Fixed settings of DFT's correction of a hop: it takes up to 10 quasi-Newton steps, which start from the potential's force constants and move no atom over 0.2 Å. They end once the next is predicted to change the energy by under 0.02 eV, or 0.06 after the last that is allowed, and that change is added. A saddle whose first forces reach 0.15 eV/Å (rms) is also tested by a step off it, if any step is left.", "The values leave out spin–orbit coupling.", "The remaining notes are on the crystal's structure and ground state.", "The gap in r²SCAN+rVV10 is typically 20 to 30% too narrow, by our tests.", "With spin–orbit coupling a gap in r²SCAN+rVV10 is usually too narrow, so it needn't be nearer the real one than the gap without."], "structure": {"cell": {"a": 4.588, "b": 7.908, "c": 7.498}, "sites": [["Mg", "2a", 0, 0.1665, 0], ["Cd", "2b", 0.5, 0.3332, 0.4986], ["Te", "2a", 0, 0.1639, 0.6283], ["Te", "2b", 0.5, 0.3293, 0.1211]], "relaxed_in": "r²SCAN+rVV10", "starting_structure": "a calculated one from the Alexandria database"}, "values": {"barrier_eV": 0.27, "path_crosses_the_crystal": "along a", "hops_calculated_in_DFT": [{"between": "form A and form A", "atoms_move_by_Å": [1.79, 1.5, 1.49], "saddle_above_the_lowest_form_eV": 0.27}], "energy_above_the_lowest_form_eV": {"form A": 0.0, "form B": 0.12, "form C": 0.13}, "neighbours_of_the_atom_that_moves_farthest": {"at_the_limiting_saddle": "1 Cd at 2.69 Å and 4 Mg at 3.41 to 3.54 Å", "nearest_other_atom_there": "Te at 2.96 Å", "nearest_Cd_there_had_they_not_moved": "2.12 Å"}, "size_correction_in_the_barrier_eV": -0.02, "by_the_learned_potential_alone": {"barrier_eV": 0.36, "energies_along_the_limiting_hop_without_size_correction_eV": [0.0, 0.14, 0.32, 0.37, 0.29, 0.11, 0.0], "limiting_hop_bows_by_Å": 0.0}}, "ground_state": {"method": "r²SCAN+rVV10", "program": "dft", "energy_above_hull_meV_per_atom": 4, "magnetic_order": "none"}, "notes_on_the_results": {"notes": ["As the potential relaxes it, without DFT, the interstitial can rest in several forms. Form A is a pair of Te atoms 2.79 Å apart, in place of one on a site of Te1. Form B, which is 0.08 eV higher, is a pair of Te atoms 2.80 Å apart, in place of one on a site of Te1. Form C, which is 0.09 eV higher, is a pair of Te atoms 2.80 Å apart, in place of one on a site of Te2. Form D, which is 0.28 eV higher, is a pair of Te atoms 2.77 Å apart, in place of one on a site of Te2.", "For the lowest interstitial, the limiting saddle and the other forms, DFT's energy is that of a structure which the potential relaxed and DFT didn't, since DFT's forces on it were already small.", "The interstitial and the saddle were both started with a spin, and ended with none.", "On the potential's interstitial and saddle, r²SCAN+rVV10 found forces of 0.04 eV/Å (rms), for which the change from relaxing, under 0.02 eV, was only estimated.", "Of 40 candidate hops, the potential has a finished band for 27. The search dropped 10 of the 40 beforehand, for lying over about 5 eV halfway or for sliding to another resting place. With no correction for the cell's size, it has the limiting hop's top at 0.37 eV. The lowest hops that this calculation left to the potential are one from form B to form B, of 2.21 Å along a, with its top at 0.35 eV; one from form B to form C, in which 3 atoms move together, by 1.85, 1.55 and 1.49 Å, at 0.37 eV; one from form C to form C, of 2.24 Å along a, at 0.46 eV. Those with no finished band include one from form B to form D, in which 3 atoms move, by 3.28, 1.55 and 1.36 Å, whose roughly relaxed middle lies at 0.55 eV.", "By the potential alone, on structures that it relaxed and with its size corrections, joining hops into one network in the ac plane takes 0.20 eV more than its own easiest path. The search sought no hop to a further resting place, which the potential alone puts 0.23 eV above the lowest form in the cell of 48 atoms. That is below the potential's own top for that network's highest hop, so a path by way of it might be lower.", "Joining hops into one network in all three directions takes 0.52 eV, by a calculation that rests partly on structures which only the potential relaxed.", "In the supercell the potential has 0.37 eV for the saddle that limits its own easiest path, and on the same structures, with no atom moved, a second potential, PET-OMat, has 0.27 eV."]}, "run_times": {"this_property": ["The learned potential PET-MAD, relaxations and nudged elastic bands for an interstitial's hops, then single points of the smaller cell in PET-OMat (49 atoms, at least 27 paths, minima and saddles relaxed again with 289 atoms): 42 min on 16 vCPUs (Intel Xeon).", "The learned potential PET-MAD, finite-difference Hessian to precondition DFT's steps, 4 runs (49 atoms): 46 to 47 s each on 4 vCPUs (AMD EPYC), summing to 3.1 min.", "r²SCAN+rVV10 single point, 4 runs (49 atoms, 1 k-point, spin-polarised): 20 to 34 s each on 16 vCPUs (AMD EPYC), summing to 1.7 min.", "Together these used 12 vCPU-hours."]}}